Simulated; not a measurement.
{"formula": "YFe4Sb2", "space_group": "P4_2/mnm", "property": "orbital make-up of the electronic states", "method": {"name": "r²SCAN, with Löwdin's projections of the states", "program": "our DFT code", "known_error": "In our tests on 61 crystals, our DFT code and VASP agreed within 0.05 eV on a centre and 1 point on a share nine times in ten, but another choice of orbitals often changes a share by 10 to 60% of itself, and typically moves a centre by 0.1 eV, or by 0.3 for an early metal's d and 0.7 for a metal's p."}, "notes": ["Our DFT code projects the states on free atoms' orbitals, made orthogonal by Löwdin's method, and our own script averages over energy, so counts and shares are approximate.", "A shell's centre is the mean energy of the middle 80% of its filled states, over all its element's atoms, and its marks are the means around their 10% and 90% points. Its count includes its share of the bonds, so a formally empty shell has one too.", "Energies are from the Fermi level, and states are counted down to −12 eV, or −17 for Y 4d, Sb 5s and Sb 5p. A shell may have gaps between its marks, so its centre is a mean and needn't be a level. Weight in a distant band can pull a mark far out, and the centre too.", "Densities of states are of both spins, and are converged to about 5%, except beside narrow peaks and in dips. Those at the Fermi level are averaged over about 0.1 eV, so beside a steep edge they take in its tail.", "The rest of the states lies in shells that aren't named, such as most elements' outer s, or in no orbital, as between the atoms. Most metals' empty p shells aren't projected on, so their neighbours' counts and shares take in part of that weight.", "The d shell of Y is wide enough to take in part of the neighbours' states, so its weight in the filled states and at the Fermi level can be too high.", "These states are calculated without spin–orbit coupling, which would split Sb 5p.", "The remaining notes are on the crystal's structure and ground state.", "r²SCAN puts the magnetic metals Cr, Fe and Co too low in energy beside many of their compounds, so one that has been made can seem unstable, most of all where that element is among its competing phases.", "r²SCAN can give a metal moments that are too large, or that the real one lacks, and can choose the wrong order."], "values": {"filled_shells": {"Y 4d": {"electrons_per_atom": 2.4, "centre_eV": -2.57, "lower_mark_eV": null, "upper_mark_eV": -0.5}, "Fe 3d": {"electrons_per_atom": 6.8, "centre_eV": -2.74, "lower_mark_eV": -4.7, "upper_mark_eV": -0.8}, "Sb 5s": {"electrons_per_atom": 1.5, "centre_eV": -10.6, "lower_mark_eV": -11.4, "upper_mark_eV": -6.7}, "Sb 5p": {"electrons_per_atom": 3.9, "centre_eV": -4.0, "lower_mark_eV": -6.1, "upper_mark_eV": -1.3}}, "states_at_the_fermi_level_per_eV_per_atom": 0.55, "mean_states_per_eV_per_atom_in_ranges_from_the_fermi_level": {"−1.5 to 0 eV": 0.83, "−0.3 to 0 eV": 0.54, "0 to 0.3 eV": 0.53, "0 to 1.5 eV": 0.72}, "shares_at_the_fermi_level_percent": {"Fe 3d": 72, "Y 4d": 13, "Sb 5p": 8, "Sb 5s": 1, "the rest": 6}, "states_at_the_fermi_level_per_eV_per_atom_of_its_element": {"Y 4d": 0.48, "Fe 3d": 0.69, "Sb 5s": 0.012, "Sb 5p": 0.16}}, "structure": {"cell": {"a": 7.803, "c": 4.071}, "sites": [["Y", "2a", 0, 0, 0], ["Fe", "8i", 0.126, 0.588, 0], ["Sb", "4f", 0.2862, 0.2862, 0]], "relaxed_in": "r²SCAN", "starting_structure": "a guess, made by putting other elements into a structure that a learned potential had relaxed, and scaling its cell"}, "ground_state": {"method": "r²SCAN", "program": "our DFT code", "energy_above_hull_meV_per_atom": 214, "magnetic_order": "ferromagnetic"}, "notes_on_the_results": {"notes": ["Part of Y 4d lies far down, among the s bands, which pull its lower mark down to −8.0 eV, so that isn't given as a value.", "Within 1.5 eV of the Fermi level the density of states, per eV and atom and averaged over about 0.1 eV, is highest (1.18) at the upper end of that range. Within 1.5 eV of the Fermi level it is lowest (0.53) at −0.15 eV."]}, "run_times": {"this_property": ["Our DFT code, r²SCAN single point with density of states (14 atoms, 225 k-points, 1,296-point k-mesh for the density of states, spin-polarised): 91 s on 16 vCPUs (Intel Xeon)."]}}